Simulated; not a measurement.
{"material": "amorphous Sb₂₃As₁₉Se₅₈", "family": "selector and phase-change alloys", "design": {"base": "Se", "second": "As", "second_percent": 19, "third": "Sb", "third_percent": 23, "fourth": null, "fourth_percent": 0}, "nominal_atomic_percent": {"As": 19.0, "Sb": 23.0, "Se": 58.0}, "method": "One cell of this glass, which learned potentials quenched from the melt and DFT then relaxed. One cell's values scatter about the glass's. The melts were cooled under a load, which was chosen to bring six trial glasses near their measured densities. So fast a quench leaves more disorder than a real glass has, and the composition may really crystallise or unmix. VASP then calculated the cells in r²SCAN+rVV10 at one k-point, without spin. A cell counts as relaxed if no force is over 0.15 eV/Å. A learned potential proposes how the ions follow a strain or a field, and directions in which it slides are pinned. That can leave one cell's modulus a fifth too high. The moduli are Voigt's averages, an upper bound. Neighbours are counted within 0.4 Å of the sum of their covalent radii but not across four-membered rings, and their means are over the atoms. The mean bond length averages each kind of bond's median. The formation energy is from the elements' crystals and molecules, whose runs had their own cutoff and k-meshes, with no correction. The electrons' responses are plain r²SCAN's. The spectrum is of independent electrons on a finer mesh, with the empty bands raised by HSE06's shift. Tauc's line is fitted where α is 100,000 to 400,000 per cm. The index is at 1550 nm, from that spectrum alone. The index leaves out the defects' absorption, below the Tauc gap or under 0.25 eV in r²SCAN. A nearly gapless cell's index can be a fifth from the others'.", "check_against_measurements": {"summary": "Against measurements on chalcogenide films and glasses, this method's mean error, and its root-mean-square error in a change, were: density 3% low and 4% (32 cases, and 1 with no value); Young's modulus 14% low and 20% (32 cases); index 7% high and 11% (18 cases); dielectric constant κ 4% high and 24% (8 cases, and 2 with no value); Tauc gap 22% low and 29% (27 cases). Over amorphous materials of all sorts, they were 1% high and 2% for 50 bond lengths, and 1% high and 13% for 53 coordination numbers. Between like materials the Tauc gap did no better than predicting no change. There were too few cases to judge dielectric constant κ. No formation energy or thermal conductivity was compared.", "properties": {"density": {"bar": "met", "least_change_taken_as_resolved": "10%"}, "Young's modulus": {"bar": "missed, with an error in a change of 20%, against a bar of 13% and 44% for predicting no change", "least_change_taken_as_resolved": "22%"}, "refractive index": {"bar": "missed, with an error in a change of 11%, against a bar of 3.5% and 22% for predicting no change", "least_change_taken_as_resolved": "13%"}, "mean bond length": {"bar": "missed, with an error in a change of 2.7% among films, against a bar of 2% and 22% for predicting no change", "least_change_taken_as_resolved": "4%"}, "mean coordination number": {"bar": "missed, with an error in a change of 13% (15% among films), against a bar of 10% and 69% for predicting no change", "least_change_taken_as_resolved": "17%"}}, "failed": {"Tauc gap, between like materials": "an error in a change of 29%, against a bar of 9% and 24% for predicting no change"}}, "atoms_in_the_cell": {"As": 19, "Sb": 23, "Se": 58}, "density_g_per_cm3": 4.731, "youngs_modulus_gpa": 15.267, "mean_coordination": 2.48, "mean_bond_length_angstrom": 2.549, "formation_energy_ev_per_atom": -0.097, "static_dielectric_constant": 18.665, "refractive_index": 3.045, "tauc_gap_ev": 1.48, "bulk_modulus_gpa": 11.841, "shear_modulus_gpa": 5.94, "electronic_dielectric_constant": 8.63, "hse06_gap_between_levels_at_gamma_ev": 1.516, "failures": [], "structure_from_the_learned_potential": {"cubic_cell_side_angstrom": 14.445, "positions_angstrom": {"As": [[7.135, 3.327, 1.562], [1.113, 2.973, 6.684], [5.907, 8.994, 14.311], [5.066, 5.058, 3.332], [2.654, 4.293, 8.152], [1.711, 7.482, 9.326], [1.979, 13.813, 4.565], [8.599, 3.63, 5.227], [13.864, 3.866, 0.111], [12.158, 1.578, 13.772], [4.104, 11.229, 11.406], [5.65, 0.074, 11.832], [10.74, 6.279, 10.302], [3.119, 10.297, 2.577], [12.178, 12.962, 10.107], [11.679, 6.942, 12.57], [9.721, 14.403, 5.35], [8.053, 13.66, 2.537], [5.593, 10.811, 2.826]], "Sb": [[8.951, 9.177, 12.84], [9.354, 8.426, 2.116], [9.211, 2.138, 9.382], [6.971, 4.374, 7.171], [13.471, 13.469, 6.431], [5.386, 7.743, 5.576], [9.248, 9.101, 8.641], [8.768, 1.218, 13.411], [12.931, 9.147, 4.121], [4.181, 11.504, 6.502], [8.105, 12.946, 8.555], [4.183, 7.497, 11.771], [5.033, 3.824, 11.025], [13.281, 5.721, 7.013], [0.265, 10.599, 10.962], [1.711, 11.735, 13.818], [14.356, 14.089, 11.3], [9.876, 7.027, 5.704], [12.558, 10.799, 0.78], [14.095, 1.116, 2.637], [2.729, 4.958, 0.081], [4.75, 0.297, 0.63], [2.073, 7.905, 5.486]], "Se": [[1.489, 2.677, 14.186], [5.192, 12.945, 10.092], [7.369, 14.325, 4.712], [9.618, 9.457, 4.463], [4.51, 5.029, 5.685], [0.864, 5.107, 5.499], [3.416, 0.267, 12.83], [3.758, 2.429, 9.231], [0.187, 8.017, 11.086], [13.303, 11.192, 8.875], [2.061, 1.547, 3.563], [9.592, 6.749, 13.763], [0.387, 6.088, 0.035], [4.333, 13.629, 4.763], [0.358, 8.427, 7.369], [8.971, 14.267, 10.642], [2.641, 12.493, 1.715], [4.238, 8.801, 7.596], [9.157, 10.605, 0.761], [6.164, 8.504, 2.257], [14.108, 13.421, 13.847], [5.825, 2.753, 3.466], [13.46, 3.628, 2.468], [2.756, 5.01, 2.684], [6.246, 10.558, 5.142], [2.244, 10.629, 4.979], [12.545, 0.322, 8.513], [8.559, 7.288, 10.446], [12.925, 1.792, 11.52], [0.646, 7.937, 3.316], [2.482, 10.822, 9.642], [11.537, 9.331, 12.383], [1.029, 5.214, 9.714], [10.735, 14.016, 13.771], [1.506, 14.099, 6.957], [10.259, 13.226, 3.235], [5.043, 6.055, 9.743], [12.153, 6.164, 4.678], [13.414, 11.583, 3.113], [3.539, 9.228, 14.29], [10.46, 3.235, 13.328], [6.458, 13.203, 13.727], [7.681, 1.257, 7.531], [5.987, 6.713, 13.522], [7.656, 3.579, 10.94], [9.283, 11.097, 10.217], [13.414, 3.136, 7.703], [10.014, 12.487, 6.796], [7.274, 7.012, 7.14], [5.694, 9.472, 10.947], [12.826, 1.105, 4.928], [8.772, 1.544, 1.705], [0.352, 9.655, 0.049], [11.649, 8.046, 8.944], [5.615, 2.68, 14.267], [9.818, 4.36, 7.217], [12.091, 8.3, 1.754], [8.604, 5.658, 3.857]]}}, "structure_relaxed_by_dft": {"cubic_cell_side_angstrom": 14.566, "positions_angstrom": {"As": [[7.104, 3.347, 1.574], [1.235, 3.068, 6.787], [5.659, 9.443, 14.534], [5.101, 5.076, 3.39], [2.793, 4.473, 8.243], [1.756, 7.613, 9.406], [2.016, 13.833, 4.586], [8.689, 3.772, 5.349], [14.056, 3.806, 0.051], [12.229, 1.472, 13.883], [4.039, 11.349, 11.382], [5.59, 0.059, 11.957], [11.07, 6.301, 10.442], [3.124, 10.365, 2.783], [12.274, 12.966, 10.171], [11.872, 7.093, 12.747], [9.814, 0.08, 5.422], [8.234, 13.838, 2.535], [5.525, 11.143, 3.05]], "Sb": [[8.959, 9.108, 12.816], [9.301, 8.56, 2.052], [9.319, 2.112, 9.472], [7.12, 4.577, 7.338], [13.611, 13.587, 6.52], [5.293, 7.774, 5.61], [9.532, 9.105, 8.658], [8.793, 1.232, 13.478], [12.974, 9.332, 4.068], [4.15, 11.496, 6.604], [8.19, 13.101, 8.585], [4.391, 7.628, 11.868], [5.17, 3.906, 11.138], [13.412, 5.805, 7.14], [0.217, 10.67, 11.018], [1.726, 11.552, 13.976], [14.473, 13.996, 11.475], [9.933, 7.199, 5.72], [12.582, 11.005, 0.692], [14.116, 1.031, 2.742], [2.799, 5.001, 0.137], [4.837, 0.154, 0.681], [1.96, 7.721, 5.441]], "Se": [[1.613, 2.704, 14.282], [5.174, 13.099, 10.162], [7.476, 14.454, 4.693], [9.613, 9.552, 4.438], [4.527, 5.093, 5.744], [0.744, 5.108, 5.461], [3.418, 0.063, 13.055], [3.886, 2.593, 9.268], [0.28, 8.088, 11.22], [13.387, 11.205, 8.896], [2.006, 1.446, 3.562], [9.725, 6.775, 13.813], [0.421, 6.041, 0.055], [4.381, 13.658, 4.8], [0.345, 8.387, 7.397], [9.111, 14.341, 10.704], [2.573, 12.468, 1.721], [4.165, 8.839, 7.633], [9.009, 10.642, 0.579], [6.109, 8.838, 2.276], [14.27, 13.434, 14.042], [5.896, 2.781, 3.549], [13.608, 3.562, 2.432], [2.793, 4.997, 2.747], [6.249, 10.607, 5.288], [2.21, 10.628, 5.039], [12.795, 0.265, 8.67], [8.833, 7.195, 10.38], [13.071, 1.611, 11.645], [0.571, 8.058, 3.285], [2.396, 10.987, 9.627], [11.585, 9.45, 12.443], [1.139, 5.322, 9.805], [10.733, 14.097, 13.915], [1.549, 14.191, 6.958], [10.452, 13.526, 3.287], [5.359, 6.149, 9.898], [12.248, 6.283, 4.814], [13.522, 11.713, 3.035], [3.31, 9.052, 14.41], [10.572, 3.142, 13.234], [6.585, 13.332, 13.792], [7.741, 1.283, 7.642], [6.309, 7.257, 13.687], [7.773, 3.514, 11.117], [9.347, 11.133, 10.187], [13.725, 3.161, 7.891], [10.11, 12.684, 6.818], [7.281, 7.205, 7.137], [5.692, 9.676, 10.912], [12.931, 1.16, 5.085], [8.842, 1.643, 1.653], [0.112, 9.632, 14.56], [11.944, 8.112, 9.107], [5.583, 2.594, 14.439], [9.848, 4.544, 7.361], [12.035, 8.493, 1.734], [8.701, 5.756, 3.913]]}}, "run_times": ["melt and quench on a learned NEP in LAMMPS, and an anneal on PET-MAD-S 1.6, 6 runs (100 atoms): 884 to 912 s each on 4 vCPUs (AMD EPYC).", "r²SCAN+rVV10 relaxation in VASP, 6 runs (100 atoms): 1,022 to 2,267 s each on 16 vCPUs (AMD EPYC).", "r²SCAN response to a field in VASP, 4 runs (100 atoms): 1,176 to 3,680 s each on 16 vCPUs (AMD EPYC, Intel Xeon).", "r²SCAN+rVV10 force constants in VASP, 4 runs (100 atoms): 623 to 1,329 s each on 16 vCPUs (AMD EPYC).", "r²SCAN+rVV10 elastic constants in VASP, 6 runs (100 atoms): 694 to 1,442 s each on 16 vCPUs (AMD EPYC, Intel Xeon).", "HSE06 levels in VASP, 4 runs (100 atoms): 158 to 486 s each on 16 vCPUs (AMD EPYC, Intel Xeon).", "r²SCAN optical spectrum in VASP, 4 runs (100 atoms): 466 to 1,043 s each on 16 vCPUs (AMD EPYC, Intel Xeon)."]}